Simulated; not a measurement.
{"property": "capture of carriers at a defect's level", "host": "crystalline InGaZnO₄, with Ga and Zn ordered in rows", "formula": "InGaZnO4", "space_group": "P2/m", "defect": "Mg on a site of Zn next to a vacancy of Zn", "symbol": "Mg_Zn–v_Zn", "level": "(-1/-2)", "series": ["Capture at the levels of Mg_Zn–v_Zn in crystalline InGaZnO₄, with Ga and Zn ordered in rows", "Capture at the (-1/-2) level of Mg_Zn in crystalline InGaZnO₄, with Ga and Zn ordered in rows, alone and with a neighbouring defect", "Capture at the (-1/-2) level of v_Zn in crystalline InGaZnO₄, with Ga and Zn ordered in rows, alone and with a neighbouring defect"], "method": "Every value is calculated by DFT, and not measured, in our plane-wave PAW DFT code. Each is under its method's name: the screened hybrid HSE06; DD-r²SCAN, which is r²SCAN with a share of 1/ε∞ = 0.247 of unscreened exact exchange; the middle-range hybrid HISS; or plain r²SCAN, whose gap is too narrow. The cell has 168 sites, on r²SCAN's lattice, with one mean-value k-point and smooth cutoffs centred on 510 eV (HSE06 and HISS) and 540 eV (DD-r²SCAN and r²SCAN). Each charge's start came from a search of many sites, shapes and spins in r²SCAN and HSE06, on an earlier build. HSE06 relaxed those starts. To find two states that a downhill path joins, one charge's structure is then given the other charge and relaxed. Each method relaxed both states at those spins, and followed each along the line through the minima, with closed shells kept unpolarised. Lower electronic states were searched for at both minima's structures, and not at the other points. The points take a looser SCF tolerance than the default, which moved a test's energy by under 0.2 meV. Where the carrier leaves its orbital on the defect, the difference of the two curves is extended as a straight line. Levels have Kumagai and Oba's correction (Phys. Rev. B 89, 195205), and count from that method's own band edges. The ions beyond the cell are added, as a second vibration that a point charge displaces, to the relaxation energies, Huang–Rhys factors, light, barriers and cross-sections. Cross-sections follow Alkauskas, Yan and Van de Walle (Phys. Rev. B 90, 075202), on each method's anharmonic curves. All take HSE06's electron–phonon coupling with the bands within 26 meV of the edge, uncorrected for the cell's charge, and a point charge's Sommerfeld factor at HSE06's harmonic mean mass. That analysis is by our own code. There is no spin–orbit coupling, dispersion term, vibrational entropy or narrowing of the gap by vibrations.", "lab_check": {"result": "This kind missed most of the marks that were set before it was compared with measurements. Only its levels passed. The figures are HSE06's, mostly for Si, Ge and GaN, and no gate oxide or silicon nitride was checked.", "levels": "Passed in HSE06 and DD-r²SCAN, and missed in the other two. 55 of 57 were found, and missed by 0.13 eV on average (10% of the gap), and by up to 0.67. DD-r²SCAN's missed by 0.13, HISS's by 0.18 and r²SCAN's by 0.28. Differences within a host missed by 0.14 eV, which is 90% of their mean size, though those over 0.2 eV had the right sign in 93% of pairs. The only three in oxides (Ga₂O₃ and ZnO) were all about 0.4 eV too shallow (34 to 71% of their depth). HSE06's gaps of GaN and AlN are 8% too narrow, and the other hybrids' 5 to 16% too wide. Oxides' gaps may be further off.", "relaxation_energies": "Missed. 20 were too large by 0.17 eV on average (53% of the measured mean), as an offset and not a factor, and the other hybrids' were larger still. In GaN about 0.07 eV of that comes from how the measured ones are defined. Changes within a host were good to 28%, and those over 0.1 eV had the right sign in 96% of pairs. Ten phonon energies were 37% too low, largely as they leave out the ions beyond the cell.", "light": "Missed. All 16 energies were too low, by 0.45 eV on average (17%; DD-r²SCAN's missed by 12% and HISS's by 11%) and by up to 1.3 in ZnO, though changes over 0.2 eV within a host all had the right sign. Ten widths in GaN were within 11% on average, but their order was unreliable.", "cross_sections": "Missed badly. 30 of 44 got a value. The 16 that release under three times their relaxation energy were off by a median factor of 10, and by up to 10⁵. The other 14 were off by a median factor of about 6,000, and by up to 10¹⁰ or more, nearly all too low, as were all 7 at attractive centres.", "barriers": "Missed. The cross-sections' own had a value for only 11, which missed by 0.02 eV on average, or as much as their size. Of the 16 classical barriers on the curves, 8 were under 0.1 eV, and the rest were 0.12 to 2.3 eV. So a high barrier or a small cross-section here doesn't show that the real capture is slow."}, "known_error": "A random sample, of 69 levels of 25 defects, was repeated in HSE06 in a cell about twice as large, at one k-point. In gaps over 2 eV the levels moved by 0.3% of the gap on average, the relaxation energies by 1.5% of their mean and the barriers by 5% of theirs. In narrower gaps those were 1.3%, 7% and 27%, the last mostly in a few cases. Cross-sections typically moved under twofold, but at worst by over 10⁵ (in Ge). By the later, fuller set of those repeats, about one in nine distances between the minima, and one in seven Huang–Rhys factors, moved by 10% or more. Searching 26 crossings in all coordinates changed their barriers by about 20% of their mean, and lowered 5 by over 0.1 eV. In a small cell, VASP's HSE06 repeated 172 sums of the two relaxation energies to 0.3% of their mean in the wider gaps, and to 0.5% in the narrower. In one more it ended in another electronic state, and was 55% higher. A barrier that rests on an extended curve is rough. Searching 61 defects again, with three times the random moves, found a lower state at 7 of their 183 stable charges (4%).", "definitions": "Q is the mass-weighted distance along the straight line from the higher charge's minimum (x = 0) to the lower's (x = 1). A charge's relaxation energy is its energy at the other's structure above its own minimum. Its phonon energy is from the cell's curvature along Q about that minimum, and its Huang–Rhys factor counts the phonons in its relaxation. A barrier on the curves is the least classical energy at which the two states meet, with the carrier at its band's edge. Tunnelling or a crossing off the line can make a real activation energy far lower, and a repulsive centre's field adds to it. Marcus's is (released − λ)²/4λ, for the mean relaxation energy λ, where the two are within twofold. A capture is inverted if it releases more than the final charge's relaxation energy. Light's energies are vertical ones, between the level and that band's edge. They're given where they lie in the gap and both charges keep the carrier on the defect, and don't show that it glows. A width is at half height, for a Gaussian. It takes one vibration along the line for all those in the cell, and so is narrower than they would give wherever soft and stiff ones both take part. A cross-section is for direct capture by many phonons alone, into one final structure, and is the coefficient over √(3kT/m), with the density-of-states mass. It leaves out capture through excited or hydrogen-like states, other vibrations, Auger capture and light, so a real one can be far larger. The carrier is taken to be in its band, though many oxides trap holes by themselves. A host's atom between the sites, with an empty site beside it, has sometimes just swung aside by about 1 Å, with its bonds whole. A small v is a vacancy.", "notes_with_values_in_HSE06_unless_they_name_another_method": ["Some of these results are doubtful; see the notes after them."], "band_gap_eV": {"HSE06": 3.02, "DD-r²SCAN": 4.08, "HISS": 4.04, "r²SCAN": 1.79}, "level_above_valence_band_eV": {"HSE06": 1.13, "DD-r²SCAN": 1.81, "HISS": 1.7, "r²SCAN": 0.42}, "distance_between_the_minima_u½Å": {"HSE06": 3.81, "DD-r²SCAN": 4.02, "HISS": 4.05, "r²SCAN": 1.1}, "longest_move_of_an_atom_Å": {"HSE06": 0.27, "DD-r²SCAN": 0.28, "HISS": 0.28, "r²SCAN": 0.06}, "part_of_each_relaxation_energy_from_ions_beyond_the_cell_eV": 0.26, "states": [{"charge": -1, "net_spin_μB": 1, "structure_in_HSE06": "One Mg lies on a 5-fold site of Zn, with 5 O at 1.98 to 2.09 Å. A 5-fold site of Zn is empty, 3.08 Å from the Mg.", "relaxation_is_a_rough_one_from_an_extended_curve_in": "r²SCAN", "relaxation_energy_eV": {"HSE06": 0.81, "DD-r²SCAN": 1.09, "HISS": 1.37, "r²SCAN": 0.36}, "phonon_energy_meV": {"HSE06": 22, "DD-r²SCAN": 23, "HISS": 24, "r²SCAN": 25}, "Huang_Rhys_factor": {"HSE06": 29.0, "DD-r²SCAN": 40.0, "HISS": 50.0, "r²SCAN": 7.6}}, {"charge": -2, "net_spin_μB": 0, "structure_in_HSE06": "One Mg lies on a 5-fold site of Zn, with 5 O at 1.97 to 2.08 Å. A 5-fold site of Zn is empty, 3.07 Å from the Mg.", "relaxation_energy_eV": {"HSE06": 1.42, "DD-r²SCAN": 1.55, "HISS": 1.62, "r²SCAN": 0.41}, "phonon_energy_meV": {"HSE06": 31, "DD-r²SCAN": 32, "HISS": 33, "r²SCAN": 32}, "Huang_Rhys_factor": {"HSE06": 41.0, "DD-r²SCAN": 44.0, "HISS": 45.0, "r²SCAN": 8.3}}], "electron_capture": {"reaction": "Mg_Zn–v_Zn(-1) + e⁻ → Mg_Zn–v_Zn(-2)", "centre": "repulsive", "energy_released_eV": {"HSE06": 1.89, "DD-r²SCAN": 2.28, "HISS": 2.34, "r²SCAN": 1.37}, "barrier_on_the_curves_eV": {"HSE06": 0.04, "HISS": 0.09}, "Marcus's_barrier_eV": {"HSE06": 0.13, "DD-r²SCAN": 0.17, "HISS": 0.12, "r²SCAN": 0.63}, "emitted_light_eV": {"HSE06": 0.47, "DD-r²SCAN": 0.72, "HISS": 0.72, "r²SCAN": 0.96}, "its_width_at_0_K_eV": {"DD-r²SCAN": 0.5, "HISS": 0.51, "r²SCAN": 0.37}, "absorbed_light_that_frees_the_carrier_eV": {"HSE06": 2.7, "DD-r²SCAN": 3.37, "HISS": 3.72}, "doubts_on_the_cross_section": "In HSE06 the curves cross close to the minimum at which the coupling was taken, where a coupling that is linear in the move vanishes, so the cross-section may be off tenfold or more, mostly by being too small.", "direct_multiphonon_cross_section_at_300_K_cm²": {"HSE06": 7.5e-19, "DD-r²SCAN": 2.5e-19, "HISS": 2.5e-19}, "its_range_among_the_hybrids_in_decades": 0.5, "in_HSE06": {"coupling_eV_per_u½Å": 0.011, "coupling_taken_at": "Mg_Zn–v_Zn(-1)", "Sommerfeld_factor_at_300_K": 0.041, "coefficient_at_300_K_cm³_per_s": 1.7e-11, "cross_section_cm²": {"150 K": 1.5e-19, "450 K": 1.5e-18}, "its_activation_energy_near_300_K_eV": 0.05}}, "hole_capture": {"reaction": "Mg_Zn–v_Zn(-2) + h⁺ → Mg_Zn–v_Zn(-1)", "centre": "attractive", "energy_released_eV": {"HSE06": 1.13, "DD-r²SCAN": 1.81, "HISS": 1.7, "r²SCAN": 0.42}, "barrier_rests_on_an_extended_curve_in": "HSE06, DD-r²SCAN, HISS and r²SCAN", "barrier_on_the_curves_eV": {"HSE06": 0.01, "DD-r²SCAN": 0.08, "HISS": 0.02, "r²SCAN": 0.0}, "Marcus's_barrier_eV": {"HSE06": 0.0, "DD-r²SCAN": 0.04, "HISS": 0.01, "r²SCAN": 0.0}, "emitted_light_eV": {"HSE06": 0.32, "DD-r²SCAN": 0.71, "HISS": 0.33}, "absorbed_light_that_frees_the_carrier_eV": {"HSE06": 2.55, "DD-r²SCAN": 3.36, "HISS": 3.32, "r²SCAN": 0.83}, "doubts_on_the_cross_section": "A value over 2.1e-14 cm² passes what s-wave scattering allows at 300 K, so it only shows that the capture is very fast.", "direct_multiphonon_cross_section_at_300_K_cm²": {"HSE06": 7.4e-13, "DD-r²SCAN": 1.1e-13, "HISS": 5.1e-13}, "its_range_among_the_hybrids_in_decades": 0.8, "in_HSE06": {"coupling_eV_per_u½Å": 0.021, "coupling_taken_at": "Mg_Zn–v_Zn(-1)", "Sommerfeld_factor_at_300_K": 35.0, "coefficient_at_300_K_cm³_per_s": 6e-06, "cross_section_cm²": {"150 K": 1.5e-12, "450 K": 4.8e-13}, "its_activation_energy_near_300_K_eV": -0.03}}, "agreement_between_methods": {"the_level_lies": {"in the gap's lower half": "HSE06, DD-r²SCAN, HISS and r²SCAN"}, "the_lower_barrier_on_the_curves_is": {"neither, within 0.05 eV or both too high": "HSE06 and DD-r²SCAN", "the hole's": "HISS and r²SCAN"}, "the_electron's_capture_is": {"inverted": "HSE06, DD-r²SCAN, HISS and r²SCAN"}, "the_hole's_capture_is": {"inverted": "HSE06, DD-r²SCAN, HISS and r²SCAN"}, "range_of_λ_among_the_hybrids_as_percent_of_its_mean": 29}, "atoms_in_HSE06": {"orbital_that_takes_the_carrier": "By Löwdin's projections at x = 0.5 and one k-point, which can make like atoms differ, it has 68% on O5 (mostly p), 8% on O10 (mostly p) and 6% on O4 (mostly p), and 3% on the half of the atoms that is furthest from the defect.", "bonds_and_near_distances_that_change_most_Å_from_-1_to_-2": ["Ga1–O5 2.400 → 1.960", "O5–O4 3.078 → 3.283", "Ga1–O11 1.880 → 2.039", "O10–Zn2 2.027 → 1.944", "O5–Zn1 1.989 → 1.910", "Ga2–O5 1.892 → 1.816", "Zn1–O9 2.337 → 2.399", "O1–O4 4.528 → 4.590", "O5–O8 3.444 → 3.503"], "shortest_distances_between_a_vacancy's_neighbours_Å": ["O–O 2.85 → 2.88 (2.72 in the perfect crystal)", "O–O 2.94 → 2.88 (2.72 in the perfect crystal)", "O–O 3.08 → 3.12 (2.92 in the perfect crystal)", "O–O 3.08 → 3.28 (3.07 in the perfect crystal)", "O–O 3.19 → 3.20 (2.97 in the perfect crystal)", "O–O 3.26 → 3.27 (3.07 in the perfect crystal)"], "columns": "atom | place at x = 0, in Å from the defect's middle | move to x = 1, in Å | moments at x = 0 and 1, in μB | Bader charges likewise", "nearest_atoms": ["Mg1 | 0.81 0.47 -1.22 | 0.00 -0.01 0.00 | 0.00 0.00 | 1.75 1.75", "O1 | -0.89 -0.54 -1.27 | -0.01 0.01 -0.04 | 0.00 0.00 | -1.40 -1.42", "O2 | 0.89 2.44 -1.07 | 0.00 0.00 0.01 | 0.00 0.00 | -1.42 -1.42", "O3 | 2.56 -0.46 -1.07 | 0.00 0.00 0.00 | 0.00 0.00 | -1.42 -1.42", "O4 | -0.77 -0.49 3.26 | 0.00 0.04 0.02 | 0.03 0.00 | -1.25 -1.25", "O5 | -0.89 -2.49 0.92 | 0.01 -0.05 -0.18 | 0.80 0.00 | -0.78 -1.32", "O6 | 0.81 0.46 -3.31 | 0.02 0.01 0.01 | 0.00 0.00 | -1.37 -1.37", "O7 | 1.03 0.59 0.85 | 0.01 0.00 -0.01 | 0.00 0.00 | -1.38 -1.38", "O8 | -2.62 0.48 0.75 | -0.01 0.01 0.00 | 0.00 0.00 | -1.31 -1.32", "Ga1 | -0.85 -2.35 -1.47 | -0.02 -0.04 0.26 | 0.01 0.00 | 1.97 1.99", "Zn1 | 0.89 -3.32 1.25 | -0.07 0.04 -0.03 | 0.01 0.00 | 1.36 1.35", "Ga2 | -2.55 -3.36 1.19 | 0.08 0.04 -0.06 | 0.01 0.00 | 1.99 1.98", "O9 | 0.71 -3.33 -1.08 | 0.08 -0.04 -0.09 | 0.03 0.00 | -1.33 -1.35", "O10 | -2.38 -3.29 -0.96 | -0.13 -0.04 -0.12 | 0.07 0.00 | -1.30 -1.35", "O11 | -0.84 -2.43 -3.35 | 0.00 -0.01 0.10 | 0.00 0.00 | -1.34 -1.33", "Zn2 | -4.15 -2.42 -1.41 | -0.03 0.01 -0.02 | 0.00 0.00 | 1.35 1.35"]}, "curves_in_HSE06": {"columns": "x | Q in u½Å | the cell's energy in eV above its own minimum, of Mg_Zn–v_Zn(-1) | of Mg_Zn–v_Zn(-2). Brackets mark a point that the curve leaves out, as one charge's electrons are changing their state there or before it, and a dash one that wasn't obtained.", "points": ["-1.59 | -6.07 | 2.621 | (6.124)", "-1.20 | -4.58 | 1.420 | 4.546", "-0.82 | -3.11 | 0.620 | 3.234", "-0.42 | -1.59 | 0.154 | 2.110", "0.00 | 0.00 | 0.000 | 1.160", "0.25 | 0.95 | 0.051 | 0.703", "0.50 | 1.90 | 0.197 | 0.340", "0.75 | 2.86 | 0.406 | 0.094", "1.00 | 3.81 | (0.553) | 0.000", "1.31 | 5.00 | (0.814) | 0.194", "1.54 | 5.85 | (1.292) | 0.646", "1.75 | 6.67 | (2.116) | 1.455", "1.95 | 7.42 | – | 2.668"]}, "host_crystal": {"primitive_cell_Å": ["6.6346 0.0248 0.0275", "-1.6479 2.8543 0.0000", "1.6985 0.9806 8.6074"], "supercell_matrix": [[-2, -3, 1], [0, 3, -1], [-1, -3, -1]], "nearest_image_Å": 13.2, "means_over_directions_in_r²SCAN": {"optical_permittivity": 4.05, "static_permittivity": 11.9, "mean_longitudinal_optical_phonon_meV": 70}, "masses_of_one_band_and_valley_in_HSE06": {"electron": {"density_of_states": 0.25, "harmonic_mean": 0.25}, "hole": {"density_of_states": 2.1, "harmonic_mean": 1.7}}}, "notes_on_the_results": {"notes_with_values_in_HSE06_unless_they_name_another_method": ["Mg_Zn–v_Zn(-1) is never the lowest charge (a negative U), by at least 0.09 eV: +1 and -2 are equal at 1.22 eV from the valence band's edge.", "In HSE06, DD-r²SCAN and HISS the carrier changes its orbital on the defect between the minima. The curves keep to one orbital, so barriers beyond that change are less sure.", "In r²SCAN an atom ended over 0.25 Å from its start, so the values are for another structure than HSE06's."]}, "run_times": ["HSE06 relaxation and search for lower electronic states in our DFT code, 3 runs (167 atoms): 26 to 41 s each on one H100.", "HSE06 in our DFT code: both charges' relaxations, the points of both curves, and the searches for lower electronic states (167 atoms): 239 s on one H100.", "HSE06 relaxation of the perfect supercell, and band edges in the primitive cell, in our DFT code (168 atoms): 20 s on one H200.", "HSE06 electron–phonon couplings with the band edges in our DFT code (167 atoms): 176 s on one H100.", "DD-r²SCAN in our DFT code: both charges' relaxations, the points of both curves, and the searches for lower electronic states (167 atoms): 363 s on one H100.", "DD-r²SCAN relaxation of the perfect supercell, and band edges in the primitive cell, in our DFT code (168 atoms): 27 s on one H200.", "HISS in our DFT code: both charges' relaxations, the points of both curves, and the searches for lower electronic states (167 atoms): 345 s on one H100.", "HISS relaxation of the perfect supercell, and band edges in the primitive cell, in our DFT code (168 atoms): 41 s on one H200.", "r²SCAN in our DFT code: both charges' relaxations, the points of both curves, and the searches for lower electronic states (167 atoms): 1,377 s on 32 vCPUs (AMD EPYC 9755).", "r²SCAN relaxation of the perfect supercell, and band edges in the primitive cell, in our DFT code (168 atoms): 18 s on 32 vCPUs (AMD EPYC)."]}